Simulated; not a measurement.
{"formula": "Pt6Ga8Al", "space_group": "R-3", "property": "relaxed structure and formation energy", "method": {"name": "r²SCAN", "program": "our DFT code", "known_error": "On alloys and other crystals with few anions or none in our tests, it missed measured formation enthalpies by 0.05 eV per atom and volumes by 1.5% on average. Its competing phases and elements may have used any of our builds. Put on one zero, their energies agreed within 0.13 meV per atom in nine of ten, but about one magnetic run in fifty ended in another state."}, "notes": ["A learned potential took the relaxation's first steps, and DFT finished it. No distortion of lower symmetry was looked for, except any that an order of spins or orbitals brings, so the crystal may be unstable against one.", "The values with spin–orbit coupling rest on a further run, with no atom moved. All the others leave it out. In our tests on six compounds, our DFT code and VASP differed by 0.01 eV per atom on average in the coupling's effect on the formation energy.", "The hull is built from a list of measured and predicted phases of these elements, in the same method. Most of those were relaxed by a learned potential and then loosely by DFT, which in a few left the potential's cell as it was.", "In our tests the cohesive energies of 22 transition metals missed by 0.4 eV per atom on average, and a compound carries its elements' errors in proportion.", "The states at the Fermi level are averaged over about 0.1 eV.", "A label such as Ga1 counts that element's sites, in the structure's order.", "The formation energy is relative to fcc Pt, α-Ga and fcc Al.", "Our list of phases has no other structure of this formula, so none was compared."], "values": {"formation_energy_eV_per_atom": -0.693, "energy_above_hull_meV_per_atom": 22, "cohesive_energy_eV_per_atom": 4.72, "band_gap_eV": 0.0, "states_at_fermi_level_per_eV_per_atom": 0.21, "unenhanced_sommerfeld_coefficient_mJ_per_K2_per_mol_of_atoms": 0.49, "density_g_per_cm3": 11.92, "volume_Å3_per_atom": 16.3, "magnetic_order": "none", "formation_energy_with_spin_orbit_eV_per_atom": -0.671, "band_gap_with_spin_orbit_eV": 0.0, "states_at_fermi_level_with_spin_orbit_per_eV_per_atom": 0.21, "dimensions_of_bonding": 3, "is_polar": false, "nearest_neighbours_Å": {"Pt–Ga": 2.5, "Pt–Al": 2.59}, "neighbours": {"Pt": "7 Ga at 2.50 to 2.70 Å, 1 Al at 2.59 Å and 3 Pt (2 at 2.98 and 1 at 3.00 Å)", "Ga1": "6 Pt (3 at 2.60 and 3 at 2.61 Å) and 6 Ga at 3.09 Å", "Ga2": "5 Pt at 2.50 to 2.70 Å, 5 Ga (1 at 2.86, 2 at 2.88 and 2 at 3.09 Å) and 1 Al at 3.05 Å", "Al": "6 Pt at 2.59 Å and 6 Ga at 3.05 Å"}, "lowest_mixture_of_other_formulas": [{"formula": "PtGa2", "space_group": "Fm-3m", "share_of_atoms": 0.6, "formation_energy_eV_per_atom": -0.63, "structure_is_from": "the Materials Project"}, {"formula": "PtGa", "space_group": "P6_3/mmc", "share_of_atoms": 0.267, "formation_energy_eV_per_atom": -0.708, "structure_is_from": "Alexandria"}, {"formula": "PtAl", "space_group": "P2_13", "share_of_atoms": 0.133, "formation_energy_eV_per_atom": -1.11, "structure_is_from": "the Materials Project"}], "energy_above_that_mixture_meV_per_atom": 22}, "structure": {"cell": {"a": 7.364, "c": 15.616}, "sites": [["Pt", "18f", -0.0003, 0.332, 0.0544], ["Ga", "6c", 0, 0, 0.3328], ["Ga", "18f", 0.0019, 0.6727, 0.1187], ["Al", "3a", 0, 0, 0]], "relaxed_in": "r²SCAN", "before_relaxation": {"source": "a calculated one from the Alexandria database", "space_group": "R-3", "cell": {"a": 7.475, "c": 15.725}, "sites": [["Pt", "18f", 0.0001, 0.331, 0.0539], ["Ga", "6c", 0, 0, 0.3327], ["Ga", "18f", 0.0017, 0.6719, 0.1184], ["Al", "3a", 0, 0, 0]]}}, "notes_on_the_results": {"notes": ["The relaxed crystal is itself among the listed phases, one from Alexandria.", "No lower state came from starting with parallel spins."]}, "run_times": {"relaxation_and_ground_state": ["The learned potential PET-MAD, first guess at the structure, which DFT may not use (15 atoms): 14 s on 4 vCPUs (AMD EPYC).", "Our DFT code, r²SCAN single point, 2 runs (15 atoms): 19 s (50 k-points, spin-polarised) and 25 s (162 k-points, light settings) on 4 vCPUs (Intel Xeon).", "Our DFT code, r²SCAN single point, 3 runs (15 atoms): from 5 s (162 k-points, spin-polarised, light settings) to 18 s (448 k-points) on 16 vCPUs, summing to 34 s.", "Our DFT code, r²SCAN relaxation, 2 runs (15 atoms): 9 s (162 k-points, 6 steps) and 32 s (448 k-points, 4 steps) on 16 vCPUs.", "Our DFT code, r²SCAN single point with band energies (15 atoms, 162 k-points, bands at 172 k-points): 12 s on 16 vCPUs (AMD EPYC).", "Our DFT code, r²SCAN single point with density of states (15 atoms, 80 k-points, 640-point k-mesh for the density of states): 8 s on 16 vCPUs (AMD EPYC).", "Our DFT code, r²SCAN+SOC single point with density of states (15 atoms, 80 k-points, 640-point k-mesh for the density of states): 61 s on 16 vCPUs (Intel Xeon).", "Together these used 45 vCPU-minutes."]}}